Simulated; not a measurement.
{"material": "amorphous Si₇₁H₂₀O₉ at 2.176 g/cm³", "family": "covalent amorphous films", "design": {"base": "Si", "second": "O", "second_percent": 9, "third": "H", "third_percent": 20, "fourth": null, "fourth_percent": 0, "packing": 96}, "nominal_atomic_percent": {"H": 20.0, "O": 9.0, "Si": 71.0}, "method": "Learned potentials (NEPs) cooled 6 melts of about 118 atoms (starting temperature 2300 to 2700 K) at 5 to 82 K/ps, at the design's density. Of several coolings of each, the amorphous one of lowest energy was annealed by the learned potential PET-MAD. The amorphous ones were 6 from NEP89. r²SCAN+rVV10 then relaxed each glass's atoms at 0 K. Springs hindered gas molecules from forming while it was hot, and O from bonding to C or H. The density is an input. So fast a quench leaves far more dangling bonds than a real film has, and the composition may really crystallise or unmix. VASP then calculated the cells in r²SCAN+rVV10 at one k-point, without spin. A cell counts as relaxed if no force is over 0.15 eV/Å. A learned potential proposes how the ions follow a strain or a field, and directions in which it slides are pinned. That can leave one cell's modulus a fifth too high. The moduli are Voigt's averages, an upper bound. Neighbours are counted within 0.4 Å of the sum of their covalent radii but not across four-membered rings, and their means are over the atoms other than hydrogen. The mean bond length averages each kind of bond's median, and leaves out bonds to hydrogen. The formation energy is from the elements' crystals and molecules, whose runs had their own cutoff and k-meshes, with no correction. The electrons' responses are plain r²SCAN's. The spectrum is of independent electrons on a finer mesh, with the empty bands raised by HSE06's shift. The index is at 633 nm, from ε∞ in a finite field, with that spectrum's dispersion. A defect's absorption can pull a cell's index below √ε∞.", "check_against_measurements": {"summary": "Against measurements on deposited films, at their measured densities, this method's mean error, and its root-mean-square error in a change, were: Young's modulus 15% high and 31% (9 cases, and 4 with no value); index 31% high and 76% (10 cases, and 7 with no value); dielectric constant κ 4% low and 23% (13 cases, and 1 with no value). Over amorphous materials of all sorts, they were 1% high and 2% for 50 bond lengths, and 1% high and 13% for 53 coordination numbers. The index did no better than predicting no change. No formation energy or thermal conductivity was compared.", "properties": {"Young's modulus": {"bar": "missed, with an error in a change of 31%, against a bar of 22% and 143% for predicting no change", "least_change_taken_as_resolved": "37%"}, "dielectric constant κ": {"bar": "missed, with an error in a change of 23%, against a bar of 15% and 40% for predicting no change", "least_change_taken_as_resolved": "27%"}, "mean bond length": {"bar": "missed, with an error in a change of 2.7% among films, against a bar of 2% and 22% for predicting no change", "least_change_taken_as_resolved": "4%"}, "mean coordination number": {"bar": "missed, with an error in a change of 13% (15% among films), against a bar of 10% and 69% for predicting no change", "least_change_taken_as_resolved": "17%"}}, "failed": {"refractive index": "an error in a change of 76%, against a bar of 3.5% and 18% for predicting no change"}}, "density_g_per_cm3": {"mean": 2.176, "standard_error": 0.0, "cells": 6}, "youngs_modulus_gpa": {"mean": 89.799, "standard_error": 1.915, "cells": 6}, "refractive_index": {"mean": 3.601, "standard_error": 0.028, "cells": 4}, "static_dielectric_constant": {"mean": 11.776, "standard_error": 0.42, "cells": 4}, "mean_coordination": {"mean": 3.769, "standard_error": 0.008, "cells": 6}, "mean_bond_length_angstrom": {"mean": 2.258, "standard_error": 0.003, "cells": 6}, "formation_energy_ev_per_atom": {"mean": -0.174, "standard_error": 0.014, "cells": 6}, "pressure_gpa": {"mean": 1.673, "standard_error": 0.209, "cells": 6}, "reuss_lower_bound_on_youngs_modulus_gpa": 87.784, "neighbours": {"H": {"Si": {"number": 1.021, "median_distance_angstrom": 1.49}}, "O": {"Si": {"number": 2.0, "median_distance_angstrom": 1.637}}, "Si": {"H": {"number": 0.288, "median_distance_angstrom": 1.49}, "O": {"number": 0.254, "median_distance_angstrom": 1.637}, "Si": {"number": 3.451, "median_distance_angstrom": 2.349}}}, "notes_on_the_results": {"remarks": ["HSE06's highest filled and lowest empty levels at Γ, which may be a defect's, lie 1.27, 0.85, 1.59, 0.99 eV apart in the cells. It puts the six levels on each side of the gap 0.41 eV further apart, on average, than r²SCAN does.", "The cells' own indices are 3.648, 3.641, 3.534, 3.595.", "These cells' mean spectrum absorbs at the index's wavelength (α is about 80,000 cm⁻¹), so that figure is the real part."]}, "run_times": ["melt and quenches on learned NEPs in LAMMPS, and an anneal on PET-MAD-S 1.6, 6 runs (114 to 120 atoms): 4,123 to 5,601 s each on 4 vCPUs (AMD EPYC).", "r²SCAN+rVV10 relaxation in VASP, 6 runs (114 to 120 atoms): 715 to 2,314 s each on 16 vCPUs (AMD EPYC).", "r²SCAN response to a field in VASP, 4 runs (114 to 120 atoms): 1,609 to 2,254 s each on 16 vCPUs (AMD EPYC).", "r²SCAN+rVV10 force constants in VASP, 4 runs (114 to 120 atoms): 877 to 1,427 s each on 16 vCPUs (AMD EPYC, Intel Xeon).", "r²SCAN+rVV10 elastic constants in VASP, 6 runs (114 to 120 atoms): 1,244 to 2,310 s each on 16 vCPUs (AMD EPYC).", "HSE06 levels in VASP, 4 runs (114 to 120 atoms): 103 to 400 s each on 16 vCPUs (AMD EPYC, Intel Xeon).", "r²SCAN optical spectrum in VASP, 4 runs (114 to 120 atoms): 658 to 1,152 s each on 16 vCPUs (AMD EPYC)."]}